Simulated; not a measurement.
{"formula": "MgAl2", "space_group": "I4_1/amd", "property": "electron–phonon coupling and superconductivity", "method": {"name": "Harmonic phonons and their coupling to the electrons by linear response in r²SCAN, without spin–orbit coupling, and then the isotropic Eliashberg equations, with an assumed μ* of 0.13, the conventional value (arXiv:cond-mat/9604124), which we take at the phonons' root mean square energy", "program": "dft", "known_error": "In our tests on 39 superconductors it gave 0.3 to 5.5 times the measured transition temperature, and typically 1.3 times, on 20 its λ was typically 1.5 times the value inferred from experiment, and a few metals that hardly superconduct, or don't, got transitions of up to 12 K."}, "notes": ["The mesh of phonons stands for a supercell 12 Å wide. The electrons' smearing of 0.4 eV, with which the phonons were calculated, can hide a weak charge-density wave. For the sums over the Fermi surface, the phonons and their coupling were interpolated onto a much denser mesh.", "Our own script gets the gap at 0 K, which is Δ and not 2Δ, from the isotropic transition by Mitrović's fit, the coherence length from that gap, and the penetration depth from λ and the plasma energy, as means over directions for a crystal without defects.", "The remaining notes are on the crystal's structure and ground state.", "A real form can lie above another if it is made at high pressure or temperature. DFT can also misrank two forms, as r²SCAN puts rutile above anatase, and hcp Co above bcc."], "caution": "The crystal's structure or ground state is in some doubt; see the notes after the results.", "values": {"electron_phonon_coupling_lambda": 0.46, "lambda_by_the_element_that_moves": {"Mg": 0.14, "Al": 0.31}, "three_lowest_branches_share_of_lambda_percent": 13, "most_strongly_coupled_share_of_the_zone_that_gives_half_of_lambda_percent": 47, "superconducting_temperature_K": 1.0, "superconducting_temperature_at_other_mu_star_K": {"0.10": 2.0, "0.16": 0.45}, "superconducting_temperature_anisotropic_K": 1.1, "superconducting_temperature_by_mcmillans_formula_K": 1.2, "superconducting_temperature_by_allen_and_dynes_formula_K": 1.2, "superconducting_gap_meV": 0.16, "gap_spread_percent": 25, "london_penetration_depth_nm": 27, "coherence_length_nm": 1100, "sommerfeld_coefficient_with_phonon_enhancement_mJ_per_K2_per_mol_of_formula_units": 4.0, "states_of_both_spins_at_fermi_level_per_eV_per_atom": 0.38, "plasma_energy_eV": 8.9, "root_mean_square_fermi_speed_1e6_m_per_s": 1.19, "coupling_weighted_logarithmic_mean_phonon_energy_meV": 23, "coupling_weighted_root_mean_square_phonon_energy_meV": 26, "lambda_times_mean_square_phonon_energy_meV2": 310, "phonon_energy_below_which_half_of_lambda_lies_meV": 25, "highest_phonon_energy_meV": 40}, "structure": {"origin_choice": 2, "cell": {"a": 4.142, "c": 24.957}, "sites": [["Mg", "8e", 0, 0.25, 0.2932], ["Al", "8e", 0, 0.25, 0.1255], ["Al", "8e", 0, 0.25, 0.7931]], "relaxed_in": "r²SCAN", "starting_structure": "a calculated one from the Materials Project"}, "ground_state": {"method": "r²SCAN", "program": "dft", "energy_above_hull_meV_per_atom": 35, "magnetic_order": "none"}, "notes_on_the_results": {"notes": ["The anisotropic transition temperature is from equations that let the gap vary over the Fermi surface, and follow the density of states away from the Fermi level. At a quarter of that temperature, the middle 90% of the states at the Fermi level have gaps of 0.14 to 0.18 meV, a spread of 25% of their mean.", "With an eighth of the points on the mesh for the Fermi surface, λ comes out within 1%, and the transition within 0.1 K. The full mesh's density of states is within 3% of the converged one. The phonons' own mesh wasn't refined. The phonons were calculated directly at none of the wavevectors that would double the primitive cell, so an instability there could be missed.", "The remaining notes are on the crystal's structure and ground state.", "The crystal lies 35 meV per atom above another structure of this formula, one from the Materials Project in space group P6_3/mmc."]}, "run_times": {"this_property": ["r²SCAN single point, 2 runs (12 atoms): 6 s (49 k-points) and 9 s (400 k-points) on 4 vCPUs (AMD EPYC).", "r²SCAN relaxation, 2 runs (12 atoms): 7 s (243 k-points, 7 steps) and 9 s (400 k-points, 6 steps) on 16 vCPUs (AMD EPYC).", "r²SCAN DFPT electron–phonon coupling with its ground state, Boltzmann resistivity and Eliashberg equations (12 atoms, 243 k-points, 9-point q-mesh, 4,608-point fine k- and q-mesh): 39 min on 60 vCPUs (Intel Xeon).", "Together these used 39 vCPU-hours."]}}